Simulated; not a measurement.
{"formula": "TiAl", "space_group": "Pmma", "property": "orbital make-up of the electronic states", "method": {"name": "r²SCAN, with Löwdin's projections of the states", "program": "our DFT code", "known_error": "In our tests on 61 crystals, our DFT code and VASP agreed within 0.05 eV on a centre and 1 point on a share nine times in ten, but another choice of orbitals often changes a share by 10 to 60% of itself, and typically moves a centre by 0.1 eV, or by 0.3 for an early metal's d and 0.7 for a metal's p."}, "notes": ["Our DFT code projects the states on free atoms' orbitals, made orthogonal by Löwdin's method, and our own script averages over energy, so counts and shares are approximate.", "A shell's centre is the mean energy of the middle 80% of its filled states, over all its element's atoms, and its marks are the means around their 10% and 90% points. Its count includes its share of the bonds, so a formally empty shell has one too.", "Energies are from the Fermi level, and states are counted down to −17 eV. A shell may have gaps between its marks, so its centre is a mean and needn't be a level. Weight in a distant band can pull a mark far out, and the centre too.", "Densities of states are of both spins, and are converged to about 5%, except beside narrow peaks and in dips. Those at the Fermi level are averaged over about 0.1 eV, so beside a steep edge they take in its tail.", "The rest of the states lies in shells that aren't named, such as most elements' outer s, or in no orbital, as between the atoms. Most metals' empty p shells aren't projected on, so their neighbours' counts and shares take in part of that weight.", "The remaining notes are on the crystal's structure and ground state.", "r²SCAN can give a metal moments that are too large, or that the real one lacks, and can choose the wrong order."], "caution": "The crystal's structure or ground state is in some doubt; see the notes after the results.", "structure": {"cell": {"a": 4.564, "b": 2.884, "c": 4.914}, "sites": [["Ti", "2e", 0.25, 0, 0.162], ["Al", "2f", 0.25, 0.5, 0.659]], "relaxed_in": "r²SCAN", "starting_structure": "a calculated one from the Open Quantum Materials Database"}, "values": {"filled_shells": {"Ti 3d": {"electrons_per_atom": 3.0, "centre_eV": -1.62, "lower_mark_eV": -4.1, "upper_mark_eV": -0.4}, "Al 3p": {"electrons_per_atom": 2.4, "centre_eV": -3.24, "lower_mark_eV": -6.7, "upper_mark_eV": -1.1}}, "states_at_the_fermi_level_per_eV_per_atom": 0.54, "mean_states_per_eV_per_atom_in_ranges_from_the_fermi_level": {"−1.5 to 0 eV": 0.72, "−0.3 to 0 eV": 0.51, "0 to 0.3 eV": 0.66, "0 to 1.5 eV": 0.85}, "shares_at_the_fermi_level_percent": {"Ti 3d": 80, "Al 3p": 11, "the rest": 9}, "states_at_the_fermi_level_per_eV_per_atom_of_its_element": {"Ti 3d": 0.87, "Al 3p": 0.11}}, "ground_state": {"method": "r²SCAN", "program": "our DFT code", "energy_above_hull_meV_per_atom": 27, "magnetic_order": "antiferromagnetic"}, "notes_on_the_results": {"notes": ["Within 1.5 eV of the Fermi level the density of states, per eV and atom and averaged over about 0.1 eV, is highest (1.10) at +1.10 eV. Within 1.5 eV of the Fermi level it is lowest (0.50) at −0.15 eV.", "The remaining notes are on the crystal's structure and ground state.", "The crystal lies 27 meV per atom above another structure of this formula, one from the Materials Project in space group P4/mmm."]}, "run_times": {"this_property": ["Our DFT code, r²SCAN single point with density of states (8 atoms, 392 k-points, 2,535-point k-mesh for the density of states, spin-polarised): 31 s on 16 vCPUs (AMD EPYC)."]}}